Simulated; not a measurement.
{"formula": "Ba2CuAlF9", "space_group": "P2_1", "property": "piezoelectric response", "method": {"name": "r²SCAN, from the Berry phases and stresses of strained cells, the Born charges and the vibrations at Γ, at 0 K", "program": "dft", "known_error": "In our tests of r²SCAN on three crystals like wurtzite, d₃₃ was 2 to 20% from the measured one, and a soft crystal's coefficients, or those whose electrons' and atoms' parts largely cancel, can be much further off; none of those tests was on a magnet."}, "notes": ["The remaining notes are on the crystal's structure and ground state.", "r²SCAN can choose the wrong magnetic order, or give one to a crystal that really has none."], "caution": "The crystal's structure or ground state is in some doubt; see the notes after the results.", "values": {"largest_longitudinal_e_C_per_m2": null, "largest_longitudinal_d_pC_per_N": null, "largest_shear_d_pC_per_N": null, "size_of_hydrostatic_d_pC_per_N": null, "largest_longitudinal_g_mV_m_per_N": null, "largest_thickness_coupling_k2_percent": null, "largest_shear_thickness_coupling_k2_percent": null, "largest_clamped_film_e31f_C_per_m2": null, "largest_harvesting_figure_GPa": null, "e_C_per_m2": null, "d_pC_per_N": null}, "structure": {"cell": {"a": 5.392, "b": 7.313, "c": 9.203, "beta": 90.46}, "sites": [["Ba", "2a", 0.2423, 0, 0.0565], ["Ba", "2a", 0.2497, 0.2256, 0.5838], ["Cu", "2a", 0.2497, 0.5163, 0.2327], ["Al", "2a", 0.2541, 0.7053, 0.6727], ["F", "2a", 0.0059, 0.6821, 0.1732], ["F", "2a", 0.0147, 0.8877, 0.6535], ["F", "2a", 0.0136, 0.5384, 0.6737], ["F", "2a", 0.2284, 0.3593, 0.0516], ["F", "2a", 0.25, 0.6976, 0.4749], ["F", "2a", 0.2632, 0.7262, 0.8621], ["F", "2a", 0.5061, 0.3868, 0.3482], ["F", "2a", 0.5062, 0.037, 0.3288], ["F", "2a", 0.5021, 0.1779, 0.8296]], "relaxed_in": "r²SCAN", "starting_structure": "a calculated one from the Materials Project"}, "ground_state": {"method": "r²SCAN", "program": "dft", "energy_above_hull_meV_per_atom": 18, "magnetic_order": "ferromagnetic", "kind_of_order_is_decided_in_this_method": false}, "notes_on_the_results": {"notes": ["No reliable coefficients were found. A vibration at Γ is imaginary, at 30i cm⁻¹, so in r²SCAN the crystal would distort, unless zero-point motion or heat holds it. The response to a strain is given only at a minimum. That vibration's kinetic energy is 57% F and 41% Ba. Moving the atoms along the vibration at 30i cm⁻¹ would lower the space group to P1.", "The remaining notes are on the crystal's structure and ground state.", "The magnetic order is undecided, since the lowest states are too close to rank with confidence.", "The gap depends on the order: in r²SCAN and on the same k-points, another state, with opposed spins and no net moment, has a gap that is 0.12 eV wider.", "Without a U, the gap in r²SCAN of a compound with moments on an open d shell can be several times too narrow."]}, "run_times": {"this_property": ["r²SCAN finite-difference Γ-point phonons with their ground state, 2 runs (26 atoms, spin-polarised): 14 min (72 k-points) and 39 min (240 k-points) on 16 vCPUs (AMD EPYC).", "r²SCAN single point with Berry-phase polarisation, 79 runs (26 atoms, 140 k-points, spin-polarised): 29 s to 2.8 min each on 16 vCPUs, summing to 1.9 h.", "HSE06 single point (26 atoms, 24 k-points, spin-polarised): 2.3 min on 16 vCPUs (Intel Xeon).", "HSE06 DFPT permittivity and Born charges with their ground state (26 atoms, 24 k-points, further k-points of its own for the field's response, spin-polarised): 8.3 min on 32 vCPUs (Intel Xeon).", "Together these used 49 vCPU-hours."]}}